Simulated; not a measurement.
{"fragment": "SiH3", "formula": "SiH3", "covered_by": "Si*, 8 in the cell, or 5.9 a nm²", "face": "Ru(10-15)", "about": "Part of a network of reactions for the thermal atomic layer deposition of Ru on itself. The slab was cut from the crystal at rev-vdW-DF2's lattice (a = 2.711, c = 4.276 Å), and is 7.2 Å thick, with its lowest 50% of atoms held. It has narrow (0001) terraces, between steps of both close-packed sorts. In rev-vdW-DF2's tests of this slab with Cl, CO and an adatom, a finer k-mesh than the energies' moved an energy of adsorption by up to 0.01 eV (0.6%), a wider cell (where the site was the same) by 0.01 eV (0.6%), and more held layers by 0.13 eV (7.0%), where the percentages are of those energies' mean size.", "method": "Plane-wave PAW DFT in our DFT code. rev-vdW-DF2 made the structures and vibrations, from starts that learned potentials proposed, and r²SCAN+rVV10, optB88-vdW and RPBE are single points on those structures. optB88-vdW is close kin to rev-vdW-DF2, so their agreement shows little. RPBE has no dispersion, so it binds large fragments too weakly, to the slab and to each other. A star marks what is adsorbed. Energies are electronic, with no zero-point energy unless they say so. PET-MAD ran with D3 dispersion. The slab is Ru80, with its lowest 40 atoms held, in a cell of 1.35 nm² by 22.5 Å, with a dipole correction. Its k-mesh is 2×2 shifted for structures and 3×3 for energies, which are extrapolated from a Gaussian smearing of 0.2 eV. Each energy had a search for lower electronic states. rev-vdW-DF2's also tested for a magnet, and the other methods have spin only where it found one. In a bond or a structure the slab's atoms are marked (s) and the layer's (l), and z is from the slab's highest atom under the layer alone. Atoms count as bonded within 1.22 times the sum of their covalent radii plus 0.1 Å, and hollows of different stacking aren't told apart. Wavenumbers are with the slab held still, so by the reduced mass the stretch of a bond to one of its atoms is too low, by up to about half where that atom is much the lighter. The layer is held still too, so the stretch of a heavy atom's bond to one of its light atoms can be several times too low. The layer serves as the surface. Its atoms stay near their places in the lowest arrangement found in which all touch the slab, and none of the slab's moves by over about 1.8 Å. Each energy is taken against that layer alone. Whatever the equation names is added to the whole layer. Whether such a layer would form, or last at a process's temperature, isn't tested here.", "the_layer_alone_in_rev-vdW-DF2": {"copies_by_their_bonds": {"Si to 5 Ru": 8}, "contacts_of_bonding_length_between_copies": {"Si–Si": 8}}, "known_errors": ["Against 9 binding energies of H, O and small molecules on Ru, Rh and Ir, derived from measurements, the mean absolute error was 0.33 eV (29% of the mean size) in rev-vdW-DF2, 0.49 (43%) in r²SCAN+rVV10, 0.33 (29%) in optB88-vdW and 0.29 (25%) in RPBE. In rev-vdW-DF2, all of them were too strong. RPBE's error is mostly that of NH₃ and two alkanes, which it binds too weakly or not at all. In rev-vdW-DF2, 7 differences between them of over 0.2 eV (0.61 on average) were 25% off, and 100% had the right sign. So rev-vdW-DF2 missed our pass mark (0.2 eV and 25%, with differences under 50% off and 85% right in sign). Trends between faces are barely tested. No measured case had a halogen, a precursor or a large ligand, or was on Mo or a compound.", "That check is of clean faces. Among spectators only two values were checked, water's binding among O on Ru and CO's barrier to burning among O on Rh (with 0.44 of a layer, against the measured 0.5), and the mean absolute error was 0.18 eV (20% of the mean size) in rev-vdW-DF2, 0.33 (37%) in r²SCAN+rVV10, 0.18 (21%) in optB88-vdW and 0.27 (30%) in RPBE. These are too few for a pass.", "A lower arrangement may exist. A fragment that is no step's reactant has seldom had such a start.", "Of 161 random states and tops on covered faces, a search twice as long from another seed found one lower by over 0.1 eV for 29 (18%), by 1.12 eV at most, and only a higher one for 25. It found one for 1 of the 2 that had none.", "In 14 random cases with no spin in the narrower cells, VASP's r²SCAN+rVV10 gave the saddles' heights over their two ends within 0.008 eV of this program's on average (1.0% of their mean size), and 0.04 eV at worst."], "search": "The learned potential PET-MAD relaxed 32 starts, and then 16 changes to the lowest. Another learned potential relaxed the lowest again, with more starts. DFT relaxed 2 of the proposed structures.", "reaction": "SiH4(g) → SiH3* + 0.5 H2(g)", "its_energy_eV": {"covered": {"rev-vdW-DF2": -2.41, "r²SCAN+rVV10": -2.78, "optB88-vdW": -2.18, "RPBE": -1.74, "range": "1.04 eV, 46% of their mean size (0.60 eV without RPBE)", "signs": "agree"}, "clean": {"rev-vdW-DF2": -2.43, "r²SCAN+rVV10": -2.77, "optB88-vdW": -2.26, "RPBE": -1.87}}, "rise_from_the_clean_face_eV": {"rev-vdW-DF2": 0.02, "r²SCAN+rVV10": 0.0, "optB88-vdW": 0.08, "RPBE": 0.13, "range": "0.13 eV, of values near zero (0.08 eV without RPBE)", "signs": "too near zero to tell"}, "in_rev-vdW-DF2": {"bonded": "Si to 3 Ru; H to 1 Ru (×2)", "bonded_on_the_clean_face": "Si to 3 Ru; H to 1 Ru (×2)", "bonds_to_the_slab_Å": {"Si1–Ru(s)": [2.31, 2.42, 2.42], "H3–Ru(s)": [1.71], "H4–Ru(s)": [1.7]}, "own_bonds_Å": {"Si1–H2": 1.49, "Si1–H3": 1.79, "Si1–H4": 1.8}, "bader_charge_e": 0.24, "bader_charges_e": {"Si1": 1.59, "H2": -0.62, "H3": -0.37, "H4": -0.36}, "work_function_eV": {"the_layer_alone": 4.97, "with_it": 4.76}, "wavenumbers_cm-1": "185 225 356 407 417 566 577 857 878 1669 1670 2152", "structure_Å": "Si1 0.00 0.00 1.44; H2 0.55 0.06 2.82; H3 -1.11 1.38 1.75; H4 -0.79 -1.58 1.75; Ru(s) 0.81 0.09 -0.72; Ru(s) -1.62 1.24 0.13; Ru(s) -1.32 -1.56 0.13"}, "doubts": ["Some of these results are doubtful; see the notes after them."], "notes_on_the_results": {"doubts": ["In rev-vdW-DF2 3 of 5 starts of SiH3* on the clean face didn't stay as they were. The lowest of those became SiH* + 2 H*, 0.84 eV below the given state, which may be short-lived."]}, "run_times": ["a search for a fragment's layers with the learned potential PET-MAD (112 atoms): 3,566 s on 16 vCPUs (AMD EPYC).", "anneals by molecular dynamics, and relaxations with a learned potential, and not DFT (88 atoms): 108 s on one shared H100.", "relaxations with a learned potential, and not DFT, 2 runs (88 to 92 atoms): 2 to 11 s each on one shared H100.", "rev-vdW-DF2 relaxation of a slab in our DFT code, 4 runs (88 to 92 atoms): 86 to 213 s each on 16 vCPUs (AMD EPYC, Intel Xeon).", "rev-vdW-DF2 single point on a slab in our DFT code, with a search for lower electronic states, 4 runs (88 to 92 atoms): 59 to 612 s each on 16 vCPUs (AMD EPYC, Intel Xeon).", "a search for a fragment's poses with the learned potential PET-MAD (92 atoms): 171 s on 16 vCPUs (AMD EPYC).", "r²SCAN+rVV10 single point on a slab in our DFT code, with a search for lower electronic states, 2 runs (88 to 92 atoms): 170 to 346 s each on 16 vCPUs (AMD EPYC).", "optB88-vdW single point on a slab in our DFT code, with a search for lower electronic states, 2 runs (88 to 92 atoms): 63 to 98 s each on 16 vCPUs (AMD EPYC).", "RPBE single point on a slab in our DFT code, with a search for lower electronic states, 2 runs (88 to 92 atoms): 60 to 112 s each on 16 vCPUs (AMD EPYC, Intel Xeon).", "rev-vdW-DF2 force constants of an adsorbate by finite differences in our DFT code (92 atoms): 953 s on 16 vCPUs (Intel Xeon)."]}